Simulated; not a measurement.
{"formula": "Mg5Pd10Si16", "space_group": "F-43m", "property": "Bader charges", "method": {"name": "r²SCAN, with Bader's analysis of the density", "program": "our DFT code", "known_error": "In our tests on over 100 crystals, our DFT code's and VASP's mean charges of an element differed by 0.01 e in the median, and by about 0.3 e at most, in perchlorates, where our DFT code's match a calculation with all the electrons."}, "notes": ["Sites are numbered by element in the order of the structure's list, and are given only where an element's atoms differ by 0.05 e or more.", "A Bader charge is not an oxidation state: in a salt it's usually smaller, and in an alloy it also counts how the atoms share the space.", "Our own script averages the atoms' charges, and gives any maximum of the density on a bond between two like atoms of a non-metal or metalloid to those atoms.", "Electrons between the atoms, as in an electride, count as an atom's unless the density has a maximum there."], "values": {"mean_charges_e": {"Mg": 1.6, "Pd": -1.19, "Si": 0.25}, "charges_of_unlike_sites_e": {"Pd1": -1.54, "Pd2": -0.97, "Si1": 0.36, "Si2": 0.21}, "mean_basin_volumes_Å3": {"Mg": 6.4, "Pd": 21.5, "Si": 15.6}}, "structure": {"cell": {"a": 12.579}, "sites": [["Mg", "4a", 0, 0, 0], ["Mg", "16e", 0.3464, 0.3464, 0.3464], ["Pd", "16e", 0.1271, 0.1271, 0.1271], ["Pd", "24f", 0.2637, 0, 0], ["Si", "16e", 0.5717, 0.5717, 0.5717], ["Si", "48h", 0.1838, 0.1838, 0.955]], "relaxed_in": "r²SCAN", "starting_structure": "a measured one from the Crystallography Open Database"}, "ground_state": {"method": "r²SCAN", "program": "our DFT code", "energy_above_hull_meV_per_atom": 3, "magnetic_order": "none"}, "run_times": {"this_property": ["Our DFT code, r²SCAN single point with Bader charges (31 atoms, 6×6×6 k-mesh): 26 s on 16 vCPUs (AMD EPYC)."]}}